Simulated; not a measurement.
{"fragment": "NH", "formula": "HN", "face": "CoSi₂(111)", "about": "Part of a network of reactions for the thermal atomic layer deposition of CoSi2 on itself. The slab was cut from the crystal at rev-vdW-DF2's lattice (a = 5.349 Å), and is 10.7 Å thick, with its lowest 50% of atoms held and Si outermost. In rev-vdW-DF2 it had the lowest surface energy of 18 endings of 9 low-index faces that aren't polar, each in its smallest cell, at chemical potentials midway between those of the film's equilibria with its two neighbouring solids. In rev-vdW-DF2's tests of this slab with Cl, CO and an adatom, a finer k-mesh than the energies' moved an energy of adsorption by up to 0.02 eV (1.6%), a wider cell (where the site was the same) by 0.01 eV (1.2%), and more held layers by 0.09 eV (7.5%), where the percentages are of those energies' mean size.", "method": "Plane-wave PAW DFT. rev-vdW-DF2 made the structures and vibrations, from starts that learned potentials proposed, and r²SCAN+rVV10, optB88-vdW and RPBE are single points on those structures. optB88-vdW is close kin to rev-vdW-DF2, so their agreement shows little, and RPBE has no dispersion, so it binds large fragments too weakly. A star marks what is adsorbed. Each fragment is alone in its cell on a clean face, where a film that grows is crowded and rough. Energies are electronic, with no zero-point energy unless they say so. The slab is Co36Si72, with its lowest 54 atoms held, in a cell of 1.12 nm² by 25 Å, with a dipole correction. Its k-mesh is 2×2 shifted for structures and 3×3 shifted for energies, which are extrapolated from a Gaussian smearing of 0.2 eV. Each energy had a search for lower electronic states. rev-vdW-DF2's also tested for a magnet, and the other methods have spin only where it found one. Free molecules and solids were relaxed in rev-vdW-DF2 too, in cells and meshes of their own, and each method has one cutoff for them and the slab. Atoms count as bonded within 1.22 times the sum of their covalent radii plus 0.1 Å, and hollows of different stacking aren't told apart. Wavenumbers are with the slab held still, so by the reduced mass the stretch of a bond to one of its atoms is too low, by up to about half where that atom is much the lighter.", "search": "The learned potential PET-MAD relaxed 32 starts, which were made by docking it at random sites. It then tried 16 changes to the lowest. Another learned potential relaxed 48 more starts. DFT relaxed 2 of the proposed structures.", "known_errors": ["Against 9 binding energies of H, O and small molecules on Ru, Rh and Ir, derived from measurements, the mean absolute error was 0.33 eV (29% of the mean size) in rev-vdW-DF2, 0.49 (43%) in r²SCAN+rVV10, 0.33 (29%) in optB88-vdW and 0.29 (25%) in RPBE. In rev-vdW-DF2, all of them were too strong. RPBE's error is mostly that of NH₃ and two alkanes, which it binds too weakly or not at all. In rev-vdW-DF2, 7 differences between them of over 0.2 eV (0.61 on average) were 25% off, and 100% had the right sign. So rev-vdW-DF2 missed our pass mark (0.2 eV and 25%, with differences under 50% off and 85% right in sign). Trends between faces are barely tested. No measured case had a halogen, a precursor or a large ligand, or was on Mo or a compound.", "A random 75 early fragments were searched again, about three times as hard and from another seed. In rev-vdW-DF2 that found a state over 0.1 eV lower (3% of a mean formation energy) in 6 of them, by at most 0.8 eV. The larger ones among them had had about 50 to 65 starts on PET-MAD, where later ones have 112."], "formation_energy_eV": {"reaction": "NH3(g) → NH* + H2(g)", "rev-vdW-DF2": 0.29, "r²SCAN+rVV10": 0.42, "optB88-vdW": 0.21, "RPBE": 0.66, "range": "0.45 eV, 114% of their mean size (0.21 eV without RPBE)", "signs": "agree"}, "in_rev-vdW-DF2": {"bonded": "N to 1 Co and 2 Si", "bonds_to_the_slab_Å": {"N1–Si(s)": [1.89, 1.89], "N1–Co(s)": [2.0]}, "own_bonds_Å": {"N1–H2": 1.03}, "bader_charge_e": -1.28, "bader_charges_e": {"N1": -1.66, "H2": 0.37}, "work_function_eV": {"clean": 5.15, "with_it": 4.85}, "d_band_centre_of_the_bonded_atoms_when_clean_eV": -1.26, "largest_move_of_a_slab_atom_Å": 0.36, "wavenumbers_cm-1": "329 377 510 749 1005 3371", "poses_and_their_eV_above_it_on_the_structures_mesh": [["N to 1 Co and 2 Si", 0.0], ["N to 1 Co and 1 Si", 0.12]], "structure_Å": "N1 0.00 0.00 1.04; H2 0.00 0.63 1.85; Co(s) 0.01 0.88 -0.75; Si(s) -1.66 -0.43 0.25; Si(s) 1.66 -0.43 0.24"}, "run_times": ["a search for a fragment's poses with the learned potential PET-MAD (110 atoms): 254 s on 16 vCPUs (AMD EPYC).", "relaxations with a learned potential, and not DFT (110 atoms): 7 s on one shared H100.", "rev-vdW-DF2 relaxation of a slab, 3 runs (108 to 110 atoms): 32 to 87 s each on 16 vCPUs (AMD EPYC).", "rev-vdW-DF2 single point on a slab, with a search for lower electronic states, 3 runs (108 to 110 atoms): 21 to 389 s each on 16 vCPUs (AMD EPYC).", "r²SCAN+rVV10 single point on a slab, with a search for lower electronic states, 2 runs (108 to 110 atoms): 135 to 231 s each on 16 vCPUs (AMD EPYC).", "optB88-vdW single point on a slab, with a search for lower electronic states, 2 runs (108 to 110 atoms): 38 to 73 s each on 16 vCPUs (AMD EPYC).", "RPBE single point on a slab, with a search for lower electronic states, 2 runs (108 to 110 atoms): 31 to 53 s each on 16 vCPUs (AMD EPYC).", "rev-vdW-DF2 force constants of an adsorbate by finite differences in the DFT code (110 atoms): 196 s on 16 vCPUs (AMD EPYC)."]}